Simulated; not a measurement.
{"formula": "K2BP2O8", "space_group": "I-42d", "property": "relaxed structure and formation energy", "method": {"name": "r²SCAN", "program": "dft", "known_error": "On oxides and halides in our tests, it missed measured formation enthalpies by 0.07 eV per atom and volumes by 1% on average. Its competing phases and elements may have used any of our builds. Put on one zero, their energies agreed within 0.13 meV per atom in nine of ten, but about one magnetic run in fifty ended in another state."}, "notes": ["A learned potential took the relaxation's first steps, and DFT finished it. No distortion of lower symmetry was looked for, except any that an order of spins or orbitals brings, so the crystal may be unstable against one.", "The hull is built from a list of measured and predicted phases of these elements, in the same method. Most of those were relaxed by a learned potential and then loosely by DFT, which in a few left the potential's cell as it was.", "The states at the Fermi level are averaged over about 0.1 eV.", "A label such as O1 counts that element's sites, in the structure's order.", "Our list of phases has no other structure of this formula, so none was compared.", "The relaxed crystal is itself among the listed phases, one from the Materials Project.", "r²SCAN can give a metal moments that are too large, or that the real one lacks, and can choose the wrong order."], "caution": "Some of these results are doubtful; see the notes after them.", "values": {"formation_energy_eV_per_atom": -2.329, "energy_above_hull_meV_per_atom": 60, "cohesive_energy_eV_per_atom": 5.2, "band_gap_eV": 0.0, "states_at_fermi_level_per_eV_per_atom": 0.74, "unenhanced_sommerfeld_coefficient_mJ_per_K2_per_mol_of_atoms": 1.75, "density_g_per_cm3": 2.43, "volume_Å3_per_atom": 14.68, "magnetic_order": "ferromagnetic", "kind_of_order_is_decided_in_this_method": false, "net_moment_μB_per_formula_unit": 1.0, "dimensions_of_bonding": 3, "is_polar": false, "nearest_neighbours_Å": {"B–O": 1.46, "P–O": 1.51, "K–O": 2.77}, "neighbours": {"K": "8 O at 2.77 to 3.02 Å [2 more O at 3.54 Å]", "B": "4 O at 1.46 Å", "P": "4 O (2 at 1.51 and 2 at 1.56 Å)", "O1": "1 B at 1.46 Å, 1 P at 1.56 Å (B–O–P 131°) and 1 K at 2.89 Å", "O2": "1 P at 1.51 Å and 3 K (1 at 2.77, 1 at 2.96 and 1 at 3.02 Å)"}, "lowest_mixture_of_other_formulas": [{"formula": "K2B2P2O9", "space_group": "P-1", "share_of_atoms": 0.577, "formation_energy_eV_per_atom": -2.506, "structure_is_from": "our own calculations"}, {"formula": "KPO3", "space_group": "P2_1/c", "share_of_atoms": 0.385, "formation_energy_eV_per_atom": -2.45, "structure_is_from": "the Materials Project"}, {"formula": "O2", "space_group": "C2/m", "share_of_atoms": 0.038, "formation_energy_eV_per_atom": -0.028, "structure_is_from": "the Materials Project"}], "energy_above_that_mixture_meV_per_atom": 60}, "structure": {"cell": {"a": 7.225, "c": 14.622}, "sites": [["K", "8d", 0.3716, 0.25, 0.125], ["B", "4a", 0, 0, 0], ["P", "8d", 0.8654, 0.25, 0.125], ["O", "16e", 0.007, 0.168, 0.0549], ["O", "16e", 0.1041, 0.2442, 0.419]], "relaxed_in": "r²SCAN", "before_relaxation": {"source": "a calculated one from the Alexandria database", "space_group": "I-42d", "cell": {"a": 7.358, "c": 14.688}, "sites": [["K", "8d", 0.3689, 0.25, 0.125], ["B", "4a", 0, 0, 0], ["P", "8d", 0.8623, 0.25, 0.125], ["O", "16e", 0.0029, 0.1664, 0.0554], ["O", "16e", 0.1068, 0.243, 0.4206]]}}, "notes_on_the_results": {"notes": ["Through its 4 O, B shares corners with 4 P. Through its 4 O, P shares corners with 2 B. That count leaves out K.", "The formation energy is relative to bcc K, α-rhombohedral B, black P (measured enthalpies usually start from red P or else from white P, which lies higher) and O₂ molecules.", "The magnetic order is undecided, since the lowest states are too close to rank with confidence.", "Any gap is under 0.05 eV. Its Fermi level lies about 0.2 eV above a gap of about 0.4 eV, with 2 electrons between them for every 26 atoms, and less than 0.1 eV below a gap of about 6.0 eV, with 2 holes between them for every 26 atoms. The crystal's carriers and moments are those of holes in its anions' p bands. A functional without exact exchange spreads such holes too far, and so can a hybrid on the same symmetric structure. A real crystal would probably trap them, on single anions or in bonds between two, and not be a magnetic metal."]}, "run_times": {"relaxation_and_ground_state": ["The learned potential PET-MAD, first guess at the structure, which DFT may not use (26 atoms): 15 s on 4 vCPUs (AMD EPYC).", "r²SCAN single point, 3 runs (26 atoms): from 26 s (75 k-points, light settings) to 46 s (64 k-points, spin-polarised, light settings) on 4 vCPUs (Intel Xeon), summing to 1.8 min.", "r²SCAN single point, 32 runs (spin-polarised): from 9 s (26 atoms, 75 k-points, light settings) to 2.0 min (26 atoms, 245 k-points) on 16 vCPUs, summing to 24 min.", "r²SCAN relaxation (26 atoms, 5×5×5 k-mesh, spin-polarised, 5 steps): 13 s on 16 vCPUs (AMD EPYC).", "r²SCAN single point with band energies, 2 runs (26 atoms, 245 k-points, spin-polarised): 44 s (bands at 10 k-points) and 55 s (bands at 70 k-points) on 16 vCPUs (Intel Xeon).", "Together these used 6.9 vCPU-hours."]}}